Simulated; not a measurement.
{"formula": "Li3B7O12", "space_group": "P-1", "property": "electric field gradients and quadrupole couplings", "method": {"name": "r²SCAN", "program": "dft", "known_error": "In our tests on 74 crystals, 83 quadrupole couplings of various elements lay typically 10% from the measured ones, and within 25% four times in five, though small ones can be far off."}, "notes": ["The gradients are for atoms at rest. Vzz is the tensor's principal value of largest size. A coupling is the size of eQVzz/h, for the isotope's tabulated quadrupole moment Q (Stone, IAEA, INDC(NDS)-0833, 2021). A site's number counts its element's sites in the structure's order.", "The remaining notes are on the crystal's structure and ground state.", "The gap in r²SCAN is typically 20 to 30% too narrow, by our tests."], "caution": "Some of these results are doubtful; see the notes after them.", "structure": {"cell": {"a": 6.493, "b": 7.842, "c": 8.524, "alpha": 91.91, "beta": 104.94, "gamma": 99.42}, "sites": [["Li", "2i", 0.0151, 0.3061, 0.1857], ["Li", "2i", 0.2178, 0.8005, 0.5303], ["Li", "2i", 0.4862, 0.9238, 0.1929], ["B", "2i", 0.0435, 0.7096, 0.1865], ["B", "2i", 0.0935, 0.0363, 0.7021], ["B", "2i", 0.2145, 0.1367, 0.9944], ["B", "2i", 0.2494, 0.1322, 0.4632], ["B", "2i", 0.2668, 0.504, 0.7728], ["B", "2i", 0.3859, 0.5735, 0.2119], ["B", "2i", 0.4418, 0.275, 0.2761], ["O", "2i", 0.0357, 0.8293, 0.3176], ["O", "2i", 0.0507, 0.1365, 0.3545], ["O", "2i", 0.0593, 0.2381, 0.9742], ["O", "2i", 0.0646, 0.4677, 0.7925], ["O", "2i", 0.2253, 0.0282, 0.8686], ["O", "2i", 0.2616, 0.0563, 0.6074], ["O", "2i", 0.2716, 0.7048, 0.1901], ["O", "2i", 0.3165, 0.4146, 0.2564], ["O", "2i", 0.3277, 0.6586, 0.7129], ["O", "2i", 0.3603, 0.1361, 0.1424], ["O", "2i", 0.4093, 0.3899, 0.8143], ["O", "2i", 0.4399, 0.1987, 0.4303]], "relaxed_in": "r²SCAN", "starting_structure": "a measured one from the Crystallography Open Database"}, "values": {"sites": {"Li1": {"Vzz_1e21_V_per_m2": 0.128, "asymmetry": 0.31, "isotope": "7Li", "quadrupole_coupling_size_MHz": 0.124, "highest_NQR_line_MHz": 0.063}, "Li2": {"Vzz_1e21_V_per_m2": -0.186, "asymmetry": 0.22, "isotope": "7Li", "quadrupole_coupling_size_MHz": 0.18, "highest_NQR_line_MHz": 0.091}, "Li3": {"Vzz_1e21_V_per_m2": 0.172, "asymmetry": 0.24, "isotope": "7Li", "quadrupole_coupling_size_MHz": 0.166, "highest_NQR_line_MHz": 0.084}, "B1": {"Vzz_1e21_V_per_m2": 0.25, "asymmetry": 0.96, "Vzz_axis": "at 86° to its shortest bond (to O)", "isotope": "11B", "quadrupole_coupling_size_MHz": 0.25, "highest_NQR_line_MHz": 0.143}, "B2": {"Vzz_1e21_V_per_m2": 0.38, "asymmetry": 0.68, "Vzz_axis": "at 89° to its shortest bond (to O)", "isotope": "11B", "quadrupole_coupling_size_MHz": 0.37, "highest_NQR_line_MHz": 0.199}, "B3": {"Vzz_1e21_V_per_m2": 2.56, "asymmetry": 0.05, "Vzz_axis": "at 90° to its shortest bond (to O)", "isotope": "11B", "quadrupole_coupling_size_MHz": 2.51, "highest_NQR_line_MHz": 1.26}, "B4": {"Vzz_1e21_V_per_m2": 2.75, "asymmetry": 0.12, "Vzz_axis": "at 90° to its shortest bond (to O)", "isotope": "11B", "quadrupole_coupling_size_MHz": 2.7, "highest_NQR_line_MHz": 1.35}, "B5": {"Vzz_1e21_V_per_m2": 2.56, "asymmetry": 0.25, "Vzz_axis": "at 89° to its shortest bond (to O)", "isotope": "11B", "quadrupole_coupling_size_MHz": 2.51, "highest_NQR_line_MHz": 1.27}, "B6": {"Vzz_1e21_V_per_m2": 2.49, "asymmetry": 0.24, "Vzz_axis": "at 90° to its shortest bond (to O)", "isotope": "11B", "quadrupole_coupling_size_MHz": 2.44, "highest_NQR_line_MHz": 1.23}, "B7": {"Vzz_1e21_V_per_m2": -0.24, "asymmetry": 0.9, "Vzz_axis": "at 61° to its shortest bond (to O)", "isotope": "11B", "quadrupole_coupling_size_MHz": 0.235, "highest_NQR_line_MHz": 0.132}, "O1": {"Vzz_1e21_V_per_m2": 10.0, "asymmetry": 0.72, "isotope": "17O", "quadrupole_coupling_size_MHz": 6.2, "highest_NQR_line_MHz": 1.72}, "O2": {"Vzz_1e21_V_per_m2": 9.01, "asymmetry": 0.9, "isotope": "17O", "quadrupole_coupling_size_MHz": 5.58, "highest_NQR_line_MHz": 1.5}, "O3": {"Vzz_1e21_V_per_m2": 8.52, "asymmetry": 0.6, "isotope": "17O", "quadrupole_coupling_size_MHz": 5.27, "highest_NQR_line_MHz": 1.49}, "O4": {"Vzz_1e21_V_per_m2": 8.71, "asymmetry": 0.35, "isotope": "17O", "quadrupole_coupling_size_MHz": 5.39, "highest_NQR_line_MHz": 1.58}, "O5": {"Vzz_1e21_V_per_m2": 8.24, "asymmetry": 0.13, "isotope": "17O", "quadrupole_coupling_size_MHz": 5.1, "highest_NQR_line_MHz": 1.52}, "O6": {"Vzz_1e21_V_per_m2": 8.54, "asymmetry": 0.48, "isotope": "17O", "quadrupole_coupling_size_MHz": 5.28, "highest_NQR_line_MHz": 1.52}, "O7": {"Vzz_1e21_V_per_m2": 8.77, "asymmetry": 0.16, "isotope": "17O", "quadrupole_coupling_size_MHz": 5.43, "highest_NQR_line_MHz": 1.62}, "O8": {"Vzz_1e21_V_per_m2": 9.18, "asymmetry": 0.04, "isotope": "17O", "quadrupole_coupling_size_MHz": 5.68, "highest_NQR_line_MHz": 1.7}, "O9": {"Vzz_1e21_V_per_m2": 7.96, "asymmetry": 0.42, "isotope": "17O", "quadrupole_coupling_size_MHz": 4.93, "highest_NQR_line_MHz": 1.43}, "O10": {"Vzz_1e21_V_per_m2": 9.21, "asymmetry": 0.47, "isotope": "17O", "quadrupole_coupling_size_MHz": 5.7, "highest_NQR_line_MHz": 1.64}, "O11": {"Vzz_1e21_V_per_m2": 7.95, "asymmetry": 0.45, "isotope": "17O", "quadrupole_coupling_size_MHz": 4.92, "highest_NQR_line_MHz": 1.42}, "O12": {"Vzz_1e21_V_per_m2": 8.15, "asymmetry": 0.12, "isotope": "17O", "quadrupole_coupling_size_MHz": 5.05, "highest_NQR_line_MHz": 1.51}}}, "ground_state": {"method": "r²SCAN", "program": "dft", "energy_above_hull_meV_per_atom": 0, "magnetic_order": "none"}, "notes_on_the_results": {"notes": ["By Löwdin's projections, B3's p orbital along the axis of Vzz holds 0.52 electrons, and the two across it 0.62 each on average; B4's p orbital along the axis of Vzz holds 0.49 electrons, and the two across it 0.62 each on average; B5's p orbital along the axis of Vzz holds 0.52 electrons, and the two across it 0.62 each on average. These counts move charge from anions to cations, so they compare only between sites with like neighbours, and to about 0.03 electron. In our tests an imbalance of under 0.2 electron followed the gradient poorly.", "Where the asymmetry is near 1, Vzz's sign and axis say little."]}, "run_times": {"this_property": ["r²SCAN single point with electric field gradients (44 atoms, 96 k-points): 25 s on 16 vCPUs (AMD EPYC).", "r²SCAN single point (44 atoms, 96 k-points): 27 s on 16 vCPUs (AMD EPYC).", "Together these used 14 vCPU-minutes."]}}